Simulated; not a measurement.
{"formula": "Hg2Co2O2(SO4)2·H2O", "space_group": "Pbcm", "property": "a calculation that gave no result", "of": {"calculation": "magnetocrystalline anisotropy", "settings": {"functional": "r2SCAN", "self-consistent": false}}, "method": {"name": "magnetocrystalline anisotropy, for the crystal as relaxed in r²SCAN+U (U = 2.3 eV on Co)", "program": "dft"}, "notes": ["The remaining notes are on the crystal's structure and ground state.", "In our tests on oxides, the gap in r²SCAN with a U missed measured ones by 0.5 eV on average, and was about as often too wide as too narrow.", "r²SCAN+U can choose the wrong magnetic order, or give one to a crystal that really has none."], "structure": {"cell": {"a": 6.106, "b": 11.285, "c": 13.042}, "sites": [["Hg", "4d", 0.0267, 0.1726, 0.25], ["Hg", "4d", 0.2959, 0.9221, 0.25], ["Co", "8e", 0.4775, 0.6694, 0.1257], ["H", "8e", 0.1922, 0.6914, 0.5296], ["S", "8e", 0.2325, 0.0884, 0.578], ["O", "4c", 0.7046, 0.25, 0], ["O", "4d", 0.2827, 0.7378, 0.25], ["O", "4d", 0.3357, 0.1034, 0.25], ["O", "8e", 0.0077, 0.13, 0.5964], ["O", "8e", 0.253, 0.5336, 0.1192], ["O", "8e", 0.2871, 0.0914, 0.0323], ["O", "8e", 0.3871, 0.1649, 0.6364]], "relaxed_in": "r²SCAN+U (U = 2.3 eV on Co)", "starting_structure": "a measured one from the Crystallography Open Database"}, "ground_state": {"method": "r²SCAN+U", "program": "dft", "energy_above_hull_meV_per_atom": 0, "magnetic_order": "antiferromagnetic"}, "notes_on_the_results": {"notes": ["The anisotropy is not settled, since the electrons did not reach self-consistency."]}, "run_times": {"this_calculation": ["r²SCAN single point with force-theorem magnetic anisotropy, with its SCF unconverged, 2 runs (152 atoms, 8 k-points, spin-polarised): 8.3 to 26 min each on 16 vCPUs (AMD EPYC).", "r²SCAN single point with force-theorem magnetic anisotropy, stopped by an error (152 atoms, 8 k-points, spin-polarised): 17 min on 32 vCPUs (AMD EPYC).", "Together these used 18 vCPU-hours."]}}